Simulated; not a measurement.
{"formula": "Y2Ir4GaGe3", "space_group": "P-4m2", "property": "orbital make-up of the electronic states", "method": {"name": "r²SCAN, with Löwdin's projections of the states", "program": "our DFT code", "known_error": "In our tests on 61 crystals, our DFT code and VASP agreed within 0.05 eV on a centre and 1 point on a share nine times in ten, but another choice of orbitals often changes a share by 10 to 60% of itself, and typically moves a centre by 0.1 eV, or by 0.3 for an early metal's d and 0.7 for a metal's p."}, "notes": ["Our DFT code projects the states on free atoms' orbitals, made orthogonal by Löwdin's method, and our own script averages over energy, so counts and shares are approximate.", "A shell's centre is the mean energy of the middle 80% of its filled states, over all its element's atoms, and its marks are the means around their 10% and 90% points. Its count includes its share of the bonds, so a formally empty shell has one too.", "Energies are from the Fermi level, and states are counted down to −12 eV, or −17 for Y 4d, Ga 4s, Ga 4p, Ge 4s and Ge 4p. A shell may have gaps between its marks, so its centre is a mean and needn't be a level. Weight in a distant band can pull a mark far out, and the centre too.", "Densities of states are of both spins, and are converged to about 5%, except beside narrow peaks and in dips. Those at the Fermi level are averaged over about 0.1 eV, so beside a steep edge they take in its tail.", "The rest of the states lies in shells that aren't named, such as most elements' outer s, or in no orbital, as between the atoms. Most metals' empty p shells aren't projected on, so their neighbours' counts and shares take in part of that weight.", "The d shell of Y is wide enough to take in part of the neighbours' states, so its weight in the filled states and at the Fermi level can be too high.", "These states are calculated without spin–orbit coupling, which would split Ir 5d."], "structure": {"cell": {"a": 4.162, "c": 10.229}, "sites": [["Y", "2g", 0, 0.5, 0.25], ["Ir", "1a", 0, 0, 0], ["Ir", "1b", 0.5, 0.5, 0], ["Ir", "2g", 0, 0.5, 0.6342], ["Ga", "1c", 0.5, 0.5, 0.5], ["Ge", "1d", 0, 0, 0.5], ["Ge", "2g", 0, 0.5, 0.8687]], "relaxed_in": "r²SCAN", "starting_structure": "a calculated one from the Alexandria database"}, "values": {"filled_shells": {"Y 4d": {"electrons_per_atom": 1.9, "centre_eV": -2.87, "lower_mark_eV": -7.9, "upper_mark_eV": -0.3}, "Ir 5d": {"electrons_per_atom": 8.1, "centre_eV": -3.08, "lower_mark_eV": -5.4, "upper_mark_eV": -1.3}, "Ga 4s": {"electrons_per_atom": 1.1, "centre_eV": -7.24, "lower_mark_eV": -10.2, "upper_mark_eV": -2.8}, "Ga 4p": {"electrons_per_atom": 2.2, "centre_eV": -3.97, "lower_mark_eV": -9.0, "upper_mark_eV": -0.5}, "Ge 4s": {"electrons_per_atom": 1.3, "centre_eV": -9.77, "lower_mark_eV": -11.1, "upper_mark_eV": -4.3}, "Ge 4p": {"electrons_per_atom": 2.8, "centre_eV": -4.25, "lower_mark_eV": -6.6, "upper_mark_eV": -1.0}}, "states_at_the_fermi_level_per_eV_per_atom": 0.56, "mean_states_per_eV_per_atom_in_ranges_from_the_fermi_level": {"−1.5 to 0 eV": 0.47, "−0.3 to 0 eV": 0.6, "0 to 0.3 eV": 0.46, "0 to 1.5 eV": 0.43}, "shares_at_the_fermi_level_percent": {"Ir 5d": 34, "Y 4d": 27, "Ge 4p": 20, "Ga 4p": 9, "Ge 4s": 2, "Ga 4s": 1, "the rest": 7}, "states_at_the_fermi_level_per_eV_per_atom_of_its_element": {"Y 4d": 0.75, "Ir 5d": 0.48, "Ga 4s": 0.036, "Ga 4p": 0.5, "Ge 4s": 0.036, "Ge 4p": 0.38}}, "ground_state": {"method": "r²SCAN", "program": "our DFT code", "energy_above_hull_meV_per_atom": 29, "magnetic_order": "none"}, "notes_on_the_results": {"notes": ["Within 1.5 eV of the Fermi level the density of states, per eV and atom and averaged over about 0.1 eV, is highest (0.63) at −0.15 eV. Within 1.5 eV of the Fermi level it is lowest (0.31) at +0.40 eV."]}, "run_times": {"this_property": ["Our DFT code, r²SCAN single point with density of states (10 atoms, 324 k-points, 1,792-point k-mesh for the density of states): 32 s on 16 vCPUs (AMD EPYC)."]}}